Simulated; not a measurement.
{"formula": "LaRh6Sb4", "space_group": "P-6m2", "property": "relaxed structure and formation energy", "method": {"name": "r²SCAN", "program": "dft", "known_error": "On compounds other than oxides and halides in our tests, it missed measured formation enthalpies by 0.06 eV per atom and volumes by 1.6% on average. Its competing phases and elements may have used any of our builds. Put on one zero, their energies agreed within 0.13 meV per atom in nine of ten, but about one magnetic run in fifty ended in another state."}, "notes": ["A learned potential took the relaxation's first steps, and DFT finished it. No distortion of lower symmetry was looked for, except any that an order of spins or orbitals brings, so the crystal may be unstable against one.", "The values with spin–orbit coupling rest on a further run, with no atom moved. All the others leave it out.", "The hull is built from a list of measured and predicted phases of these elements, in the same method. Most of those were relaxed by a learned potential and then loosely by DFT, which in a few left the potential's cell as it was.", "In our tests the cohesive energies of 22 transition metals missed by 0.4 eV per atom on average, and a compound carries its elements' errors in proportion.", "The states at the Fermi level are averaged over about 0.1 eV.", "A label such as Rh1 counts that element's sites, in the structure's order.", "The formation energy is relative to double hcp La, fcc Rh and rhombohedral Sb.", "Our list of phases has no other structure of this formula, so none was compared."], "structure": {"cell": {"a": 7.576, "c": 4.083}, "sites": [["La", "1a", 0, 0, 0], ["Rh", "3j", 0.5349, 0.4651, 0], ["Rh", "3k", 0.2016, 0.7984, 0.5], ["Sb", "1c", "1/3", "2/3", 0], ["Sb", "3k", 0.8074, 0.1926, 0.5]], "relaxed_in": "r²SCAN", "before_relaxation": {"source": "a calculated one from the Open Quantum Materials Database", "space_group": "P-6m2", "cell": {"a": 7.627, "c": 4.088}, "sites": [["La", "1a", 0, 0, 0], ["Rh", "3j", 0.5349, 0.4651, 0], ["Rh", "3k", 0.201, 0.799, 0.5], ["Sb", "1c", "1/3", "2/3", 0], ["Sb", "3k", 0.8076, 0.1924, 0.5]]}}, "values": {"formation_energy_eV_per_atom": -0.661, "energy_above_hull_meV_per_atom": 0, "cohesive_energy_eV_per_atom": 4.91, "band_gap_eV": 0.0, "states_at_fermi_level_per_eV_per_atom": 0.52, "unenhanced_sommerfeld_coefficient_mJ_per_K2_per_mol_of_atoms": 1.23, "density_g_per_cm3": 10.17, "volume_Å3_per_atom": 18.45, "magnetic_order": "none", "formation_energy_with_spin_orbit_eV_per_atom": -0.655, "band_gap_with_spin_orbit_eV": 0.0, "states_at_fermi_level_with_spin_orbit_per_eV_per_atom": 0.53, "dimensions_of_bonding": 3, "is_polar": false, "nearest_neighbours_Å": {"Rh–Sb": 2.59, "La–Sb": 3.25}, "neighbours": {"La": "6 Sb at 3.25 Å and 6 Rh at 3.34 Å", "Rh1": "5 Sb (1 at 2.64 and 4 at 2.72 Å) and 6 Rh (2 at 3.00 and 4 at 3.10 Å)", "Rh2": "4 Sb (2 at 2.59 and 2 at 2.68 Å), 6 Rh (2 at 2.99 and 4 at 3.10 Å) and 2 La at 3.34 Å", "Sb1": "9 Rh (3 at 2.64 and 6 at 2.68 Å) [tricapped trigonal prism]", "Sb2": "6 Rh (2 at 2.59 and 4 at 2.72 Å), 2 Sb at 3.20 Å and 2 La at 3.25 Å"}, "lowest_mixture_of_other_formulas": [{"formula": "La2Rh12Sb7", "space_group": "P-6", "share_of_atoms": 0.636, "formation_energy_eV_per_atom": -0.645, "structure_is_by_analogy": true}, {"formula": "RhSb", "space_group": "Pnma", "share_of_atoms": 0.182, "formation_energy_eV_per_atom": -0.524, "structure_is_from": "the Materials Project"}, {"formula": "LaRh3Sb2", "space_group": "C2/m", "share_of_atoms": 0.182, "formation_energy_eV_per_atom": -0.821, "structure_is_from": "Alexandria"}], "energy_above_that_mixture_meV_per_atom": -7}, "notes_on_the_results": {"notes": ["The relaxed crystal is itself among the listed phases, one from OQMD.", "No lower state came from starting with parallel or opposed spins."]}, "run_times": {"relaxation_and_ground_state": ["The learned potential PET-MAD, first guess at the structure, which DFT may not use (11 atoms): 17 s on 4 vCPUs (AMD EPYC).", "r²SCAN single point, 14 runs: from 13 s (11 atoms, 225 k-points, spin-polarised, light settings) to 1.7 min (22 atoms, 162 k-points, spin-polarised, light settings) on 4 vCPUs, summing to 8.2 min.", "r²SCAN relaxation (11 atoms, 225 k-points, 5 steps): 47 s on 4 vCPUs (Intel Xeon Platinum 8259CL).", "r²SCAN single point with band energies (11 atoms, 270 k-points, bands at 120 k-points): 48 s on 4 vCPUs (Intel Xeon Platinum 8488C).", "r²SCAN single point with density of states (11 atoms, 112 k-points, 896-point k-mesh for the density of states): 39 s on 4 vCPUs (Intel Xeon Platinum 8488C).", "r²SCAN+SOC single point with density of states (11 atoms, 112 k-points, 896-point k-mesh for the density of states): 80 s on 4 vCPUs (Intel Xeon 6975P-C).", "Together these used 48 vCPU-minutes."]}}